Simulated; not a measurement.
{"material": "amorphous SiO₂/largely crystalline HfO₂ with an oxide layer of 75% Sc and 25% Sm", "family": "dipole layers between amorphous silica and largely crystalline hafnia", "design": {"dopant": "Sm", "codopant": "Sc", "share": 75}, "added_cations_1e14_per_cm2": {"Sc": 5.44, "Sm": 1.81}, "method": "Learned potentials made this structure. NEP89 quenched the two films, and PET-MAD relaxed them, and then, with every mass set to 25 u, melted the middle of the stack at 5000 K, held it at 3200 K for 4.5 ps, cooled it to 1400 K in 9 ps and then to 100 K, and relaxed it. r²SCAN in our DFT code at 500 eV (PAW, Γ point, dipole correction) then relaxed it for up to 12 steps, towards 0.12 eV/Å. Atoms tagged 0 stayed where the potentials put them, and those tagged 2 moved as one body. The undoped stacks' and crystalline oxides' values were calculated beforehand in our DFT code, with the same PAW files. A threshold shift is the vacuum step of a blank, which is the same stack with a layer of HfO₂, less this stack's. The learned potential is poor for open 4f shells, so it melted Y in place of Sm, and only the DFT relaxation tells the two apart. There Sm is trivalent, with its 4f electrons held in the core, so their levels are left out of the gap.", "check_against_measurements": "This method missed its check: for six elements, differences between mean shifts were 0.32 V off, where 0.25 was allowed and predicting no change gives 0.44. That supports a large change's direction, and not its size. The other quantities are unchecked. Measured with Sc alone, in other stacks: −0.05 V for a whole film of its oxide, with fixed charge taken out (Adachi et al., ECS Transactions 11(4), 157, 2007). No measured shift was compared for Sm.", "limits": "There is no silicon channel, gate metal or fixed charge, and the layer was put at the interface by hand. The potentials have no explicit long-range electrostatics. PET-MAD's energies favour large dipoles more than r²SCAN's do, so it probably exaggerates differences between layers. The slab's free faces can set its gap. The melt's height is fixed by an assumed volume for each oxide, which the added thickness mostly repeats.", "note": "This is one small glass. Its step scatters from glass to glass by 0.6 to 1.2 V, depending on the layer, so only the mean of many is a prediction. A state's shares are as our DFT code divides it among the atoms, and another division would give other shares.", "caution": "Some of these results are doubtful; see the notes after them.", "zero_of_the_shifts": "The blank only adds HfO₂ to HfO₂, which should shift nothing, yet its vacuum step lies 0.26 ± 0.05 V from that of the stack with no layer, for an unknown cause. So the zero of these shifts is unsure by about that much, and those from the blank were mostly more negative than the measured ones. This layer's mean shift is negative from the blank and positive from the stack with no layer, so the calculation doesn't show which way it moves a threshold.", "threshold_shift_of_all_cells_V": {"mean": -0.193, "standard_error": 0.064, "cells": 128, "mean_from_the_stack_with_no_layer": 0.072}, "r2SCAN": {"vacuum_step_hafnia_less_silica_eV": -0.892, "slab_gap_eV": 4.055, "highest_filled_state_shares": {"O": 0.96, "Si": 0.0, "Hf": 0.04, "Sc": 0.0, "Sm": 0.0}, "lowest_empty_state_shares": {"O": 0.26, "Si": 0.01, "Hf": 0.07, "Sc": 0.66, "Sm": 0.0}, "threshold_shift_V": -0.768, "largest_force_left_eV_per_angstrom": 0.076, "dopants": {"Sc": {"effective_coordination_number": 4.95, "oxygen_bond_angstrom": 2.082, "share_of_its_oxygens_on_Si": 0.38, "share_of_its_oxygens_on_Hf": 0.65}, "Sm": {"effective_coordination_number": 6.01, "oxygen_bond_angstrom": 2.397, "share_of_its_oxygens_on_Si": 0.25, "share_of_its_oxygens_on_Hf": 0.83}}, "Si_O_Si_bridges": 40, "oxygens_on_one_Si": 16, "O_O_bonds": 0}, "structure_from_the_learned_potentials": {"cell_angstrom": [10.5, 10.5, 29.0], "elements": "O O O O O O Si O O O O Si O Si O O O O O O Si Si O O O Si O O Si Si O O Si O O O Si Si O O O Si O Si O Si O O O O O Si Si Si O O Si Si O Si O Si O Si O O O Si O O O Si O Hf Hf O O Hf O Hf Hf O O Hf O O Hf O O O O O Hf Hf Hf O O O O O O Hf O Hf O O O Hf O Hf O Hf Hf Hf O O Hf O O O O O O Hf O O O O O O O O Hf O O O Hf Hf O O Hf Hf O O O Sc O O O Sc Sc Sm Sm O O O Sc O O O O O Sc Sc", "tags": "01110010100100101010101110010100001011001011010001100111001001001101110112221122112222222111111122212222122211122111112121111222112112212122211111111111111111111111", "positions_angstrom": [[5.513, 0.102, 5.616], [9.944, 0.738, 10.061], [7.67, 4.578, 14.862], [6.224, 7.486, 10.658], [1.048, 9.253, 6.38], [4.401, 6.578, 8.504], [4.348, 3.493, 9.77], [0.268, 1.223, 5.575], [4.755, 0.176, 12.331], [9.171, 1.807, 7.561], [7.974, 6.078, 5.447], [5.71, 1.069, 11.366], [6.774, 4.021, 6.425], [9.333, 6.546, 8.189], [5.471, 8.231, 13.141], [2.059, 8.61, 8.694], [1.356, 7.59, 11.036], [5.366, 3.629, 8.507], [9.65, 6.52, 9.825], [2.837, 3.448, 9.067], [5.077, 7.74, 9.509], [8.251, 4.642, 6.226], [4.263, 4.711, 10.843], [7.74, 9.295, 12.196], [3.072, 3.497, 12.891], [6.03, 10.327, 8.63], [4.247, 4.987, 6.462], [6.3, 0.155, 10.148], [10.263, 1.562, 8.714], [2.289, 8.7, 10.257], [8.074, 7.434, 7.634], [4.642, 2.486, 6.208], [9.298, 1.867, 5.941], [9.106, 3.44, 5.504], [10.466, 0.543, 12.566], [2.879, 0.58, 6.115], [4.525, 9.547, 13.479], [3.92, 4.837, 12.447], [4.71, 0.629, 8.09], [7.489, 8.835, 5.52], [1.443, 2.218, 11.061], [4.408, 0.924, 6.5], [5.267, 4.894, 13.292], [7.58, 2.942, 14.99], [7.22, 0.104, 7.577], [2.518, 3.192, 14.376], [5.75, 8.758, 8.393], [9.016, 5.047, 7.615], [2.831, 7.26, 6.559], [1.751, 3.073, 17.504], [1.801, 10.123, 10.877], [1.318, 0.357, 6.496], [1.547, 7.996, 7.286], [1.461, 3.461, 9.962], [3.044, 6.144, 12.786], [1.171, 4.928, 10.577], [7.268, 7.373, 6.201], [4.265, 6.544, 6.883], [2.927, 9.18, 13.495], [5.257, 3.793, 6.894], [1.049, 0.831, 8.033], [6.812, 7.975, 12.143], [5.643, 7.14, 6.24], [7.098, 10.354, 5.965], [4.803, 2.21, 10.658], [3.868, 8.412, 10.417], [0.276, 7.023, 7.569], [0.688, 0.78, 11.122], [7.028, 1.512, 12.16], [0.188, 3.089, 9.056], [8.124, 0.929, 5.303], [0.325, 6.262, 10.958], [4.72, 7.452, 18.927], [0.471, 1.878, 23.266], [0.472, 7.133, 23.264], [5.724, 3.032, 23.688], [2.904, 2.081, 19.607], [6.991, 3.096, 18.401], [9.225, 8.283, 23.689], [9.222, 9.718, 22.16], [0.48, 9.469, 19.035], [6.202, 7.196, 16.114], [2.216, 8.281, 23.69], [7.471, 7.135, 23.269], [7.471, 0.629, 21.68], [3.971, 0.629, 21.678], [2.222, 4.468, 22.168], [5.722, 8.283, 23.697], [9.222, 5.841, 23.638], [5.173, 4.743, 19.344], [8.449, 1.778, 18.882], [2.292, 9.759, 19.957], [8.37, 0.473, 13.175], [0.396, 8.171, 16.236], [7.749, 8.658, 16.349], [5.447, 2.916, 17.181], [7.475, 3.355, 21.873], [3.972, 5.88, 21.682], [0.475, 5.872, 21.685], [10.49, 6.221, 12.552], [0.473, 3.346, 21.875], [3.971, 7.131, 23.269], [5.719, 0.591, 23.634], [2.22, 9.716, 22.159], [7.77, 7.538, 18.269], [0.471, 8.596, 21.866], [2.224, 5.839, 23.639], [5.723, 4.472, 22.163], [0.378, 0.936, 18.351], [3.999, 0.446, 19.566], [6.868, 10.394, 17.439], [5.721, 9.72, 22.165], [9.225, 4.47, 22.167], [6.134, 6.495, 17.988], [10.256, 5.075, 16.963], [9.584, 4.492, 19.849], [9.355, 5.916, 18.501], [5.649, 9.773, 20.073], [2.22, 3.028, 23.696], [0.288, 0.832, 15.639], [3.972, 3.354, 21.878], [0.245, 7.468, 18.431], [3.89, 0.84, 17.477], [1.774, 4.857, 16.439], [2.197, 4.569, 20.05], [9.22, 0.588, 23.633], [3.972, 8.603, 21.88], [0.471, 0.622, 21.681], [8.749, 2.301, 14.089], [5.851, 1.746, 19.49], [7.47, 5.882, 21.685], [3.196, 5.414, 17.728], [5.546, 0.97, 16.227], [9.222, 3.031, 23.693], [5.72, 5.841, 23.637], [1.021, 3.901, 14.644], [7.472, 1.885, 23.262], [3.611, 5.988, 19.628], [7.471, 8.603, 21.878], [2.22, 0.586, 23.631], [3.97, 1.881, 23.264], [7.368, 0.196, 19.56], [9.448, 9.43, 17.217], [0.518, 8.847, 14.371], [7.54, 6.767, 12.944], [3.746, 3.306, 18.217], [3.359, 3.983, 15.519], [9.066, 7.28, 15.674], [1.621, 9.438, 17.206], [1.855, 1.034, 16.893], [1.753, 7.416, 13.351], [9.736, 5.398, 14.496], [0.718, 2.843, 19.574], [7.985, 10.177, 14.997], [1.33, 6.572, 15.302], [6.184, 2.164, 14.761], [6.334, 6.054, 14.297], [2.569, 1.596, 14.746], [9.172, 9.754, 19.999], [7.97, 2.561, 16.57], [7.529, 5.002, 18.076], [4.93, 10.088, 14.959], [1.323, 0.111, 14.061], [9.26, 0.943, 16.878]]}, "structure_after_r2SCAN": {"cell_angstrom": [10.5, 10.5, 29.0], "elements": "O O O O O O Si O O O O Si O Si O O O O O O Si Si O O O Si O O Si Si O O Si O O O Si Si O O O Si O Si O Si O O O O O Si Si Si O O Si Si O Si O Si O Si O O O Si O O O Si O Hf Hf O O Hf O Hf Hf O O Hf O O Hf O O O O O Hf Hf Hf O O O O O O Hf O Hf O O O Hf O Hf O Hf Hf Hf O O Hf O O O O O O Hf O O O O O O O O Hf O O O Hf Hf O O Hf Hf O O O Sc O O O Sc Sc Sm Sm O O O Sc O O O O O Sc Sc", "tags": "01110010100100101010101110010100001011001011010001100111001001001101110112221122112222222111111122212222122211122111112121111222112112212122211111111111111111111111", "positions_angstrom": [[5.513, 0.102, 5.616], [9.939, 0.709, 10.04], [7.498, 4.526, 14.85], [6.265, 7.457, 10.608], [1.048, 9.253, 6.38], [4.401, 6.578, 8.504], [4.348, 3.49, 9.754], [0.268, 1.223, 5.575], [4.793, 0.15, 12.313], [9.171, 1.807, 7.561], [7.974, 6.078, 5.447], [5.72, 1.076, 11.358], [6.774, 4.021, 6.425], [9.333, 6.546, 8.189], [5.518, 8.175, 13.066], [2.059, 8.61, 8.694], [1.396, 7.549, 11.002], [5.366, 3.629, 8.507], [9.646, 6.523, 9.817], [2.837, 3.448, 9.067], [5.09, 7.729, 9.499], [8.251, 4.642, 6.226], [4.274, 4.759, 10.749], [7.779, 9.271, 12.152], [3.069, 3.459, 12.708], [6.03, 10.327, 8.63], [4.247, 4.987, 6.462], [6.296, 0.155, 10.142], [10.263, 1.562, 8.714], [2.314, 8.681, 10.253], [8.074, 7.434, 7.634], [4.642, 2.486, 6.208], [9.298, 1.867, 5.941], [9.106, 3.44, 5.504], [10.478, 0.544, 12.529], [2.879, 0.58, 6.115], [4.583, 9.493, 13.439], [3.966, 4.793, 12.358], [4.71, 0.629, 8.09], [7.489, 8.835, 5.52], [1.437, 2.191, 11.015], [4.408, 0.924, 6.5], [5.36, 4.754, 13.115], [7.389, 2.897, 14.871], [7.22, 0.104, 7.577], [2.557, 3.135, 14.208], [5.75, 8.758, 8.393], [9.016, 5.047, 7.615], [2.831, 7.26, 6.559], [1.875, 2.993, 17.352], [1.806, 10.093, 10.888], [1.318, 0.357, 6.496], [1.547, 7.996, 7.286], [1.461, 3.449, 9.939], [3.152, 6.113, 12.773], [1.182, 4.924, 10.523], [7.268, 7.373, 6.201], [4.265, 6.544, 6.883], [2.995, 9.1, 13.447], [5.257, 3.793, 6.894], [1.049, 0.831, 8.033], [6.865, 7.939, 12.083], [5.643, 7.14, 6.24], [7.098, 10.354, 5.965], [4.809, 2.225, 10.665], [3.894, 8.411, 10.412], [0.276, 7.023, 7.569], [0.693, 0.757, 11.085], [7.07, 1.508, 12.107], [0.178, 3.089, 9.045], [8.124, 0.929, 5.303], [0.339, 6.248, 10.921], [4.715, 7.441, 18.76], [0.468, 1.795, 23.088], [0.468, 7.05, 23.086], [5.721, 2.948, 23.509], [2.798, 1.847, 19.459], [6.902, 3.062, 18.28], [9.222, 8.199, 23.511], [9.219, 9.634, 21.982], [0.446, 9.386, 18.845], [6.175, 7.158, 15.972], [2.213, 8.197, 23.512], [7.468, 7.051, 23.091], [7.468, 0.545, 21.501], [3.967, 0.545, 21.499], [2.218, 4.384, 21.989], [5.719, 8.199, 23.518], [9.219, 5.757, 23.46], [5.191, 4.744, 19.29], [8.426, 1.783, 18.742], [2.274, 9.592, 19.781], [8.414, 0.462, 13.101], [0.387, 8.09, 16.082], [7.728, 8.59, 16.224], [5.279, 2.872, 17.136], [7.472, 3.272, 21.695], [3.968, 5.796, 21.504], [0.471, 5.788, 21.506], [10.52, 6.179, 12.501], [0.47, 3.262, 21.697], [3.968, 7.047, 23.09], [5.715, 0.507, 23.456], [2.217, 9.632, 21.981], [7.736, 7.495, 18.114], [0.468, 8.512, 21.688], [2.221, 5.755, 23.461], [5.72, 4.388, 21.985], [0.342, 0.836, 18.124], [3.974, 0.248, 19.382], [6.888, 10.305, 17.312], [5.718, 9.636, 21.987], [9.222, 4.386, 21.988], [6.113, 6.442, 17.831], [10.296, 4.904, 16.846], [9.511, 4.492, 19.696], [9.322, 5.845, 18.284], [5.674, 9.693, 19.903], [2.216, 2.944, 23.517], [0.328, 0.774, 15.46], [3.969, 3.27, 21.7], [0.216, 7.387, 18.252], [3.903, 0.576, 17.338], [1.873, 4.773, 16.306], [2.285, 4.439, 19.849], [9.217, 0.505, 23.455], [3.969, 8.519, 21.702], [0.468, 0.538, 21.503], [8.68, 2.336, 14.061], [5.797, 1.681, 19.349], [7.467, 5.798, 21.507], [3.251, 5.38, 17.608], [5.549, 0.951, 16.165], [9.219, 2.947, 23.514], [5.716, 5.757, 23.459], [1.044, 3.756, 14.52], [7.469, 1.801, 23.084], [3.598, 6.025, 19.489], [7.467, 8.519, 21.7], [2.217, 0.502, 23.453], [3.967, 1.797, 23.085], [7.375, 0.158, 19.39], [9.447, 9.373, 17.058], [0.542, 8.779, 14.227], [7.569, 6.712, 12.875], [3.7, 3.273, 18.406], [3.4, 4.049, 15.249], [9.058, 7.18, 15.615], [1.616, 9.358, 17.038], [1.894, 0.968, 16.763], [1.783, 7.327, 13.306], [9.683, 5.17, 14.409], [0.581, 2.744, 19.375], [8.068, 10.181, 14.915], [1.352, 6.494, 15.214], [6.009, 2.128, 14.592], [6.257, 6.024, 14.161], [2.653, 1.548, 14.617], [9.157, 9.697, 19.82], [7.703, 2.365, 16.436], [7.499, 4.939, 17.855], [5.048, 9.989, 14.904], [1.407, 0.031, 13.941], [9.231, 0.856, 16.614]]}, "notes_on_the_results": {"known_limit": "Where our DFT code holds a lanthanide's 4f shell in the core, it uses pslibrary's PAW files with an added f projector. That projector was set by agreement with VASP, so a repeat in VASP isn't wholly independent. "}, "run_times": ["melt and quench of 2 cells with the learned potential PET-MAD, 64 runs (164 atoms): 2,531 to 5,647 s each on 4 vCPUs (AMD EPYC, Intel Xeon).", "r²SCAN relaxation in our DFT code, 128 runs (164 atoms): 131 to 772 s each on 16 vCPUs (AMD EPYC, Intel Xeon).", "HSE06 single point in our DFT code, 4 runs (164 atoms): 539 to 1,003 s each on 16 vCPUs (AMD EPYC, Intel Xeon)."]}